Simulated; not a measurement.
{"formula": "CH6N2", "space_group": "P2_1/c", "property": "relaxed structure and formation energy", "method": {"name": "r²SCAN+rVV10", "program": "dft", "known_error": "On molecular and organic crystals with hydrogen in our tests, none with a Hubbard U, it put 14 formation energies 0.1 eV per atom below their measured enthalpies, and made volumes 5% too small, on average. Its competing phases and elements may have used any of our builds. Put on one zero, their energies agreed within 0.13 meV per atom in nine of ten, but about one magnetic run in fifty ended in another state."}, "notes": ["The hull is built from a list of measured and predicted phases of these elements, in the same method. Most of those were relaxed by a learned potential and then loosely by DFT, which in a few left the potential's cell as it was.", "The formation energy leaves out zero-point energy, which matters with so much hydrogen, and in our tests those of compounds rich in N–H bonds lay 0.06 to 0.19 eV per atom below their measured enthalpies.", "The cohesive energy is relative to free atoms, and not to free molecules.", "An organic compound can lie far above the hull and still keep, since its bonds change only over high barriers.", "The groups are judged by their atoms' distances, and leave out bonds to metals.", "A label such as H1 counts that element's sites, in the structure's order.", "The formation energy is relative to graphite, H₂ molecules and N₂ molecules.", "Our list of phases has no other structure of this formula, so none was compared.", "In a crystal of molecules, the gap in r²SCAN+rVV10 was typically 35 to 45% narrower than by G₀W₀ in our tests."], "values": {"formation_energy_eV_per_atom": -0.106, "energy_above_hull_meV_per_atom": 218, "cohesive_energy_eV_per_atom": 3.59, "band_gap_eV": 4.29, "gap_is_direct": false, "least_direct_gap_eV": 4.74, "density_g_per_cm3": 1.15, "volume_Å3_per_atom": 7.37, "magnetic_order": "none", "covalent_groups_of_non_metals_per_formula_unit": {"CH6N2": 1}, "dimensions_of_bonding": 0, "is_polar": false, "nearest_neighbours_Å": {"H–N": 1.02, "C–H": 1.09}, "neighbours": {"C": "3 H (2 at 1.09 and 1 at 1.10 Å) and 1 N at 1.45 Å", "H1, H2 and H3": "1 C at 1.09 to 1.10 Å", "H4 and H5": "1 N at 1.03 Å, facing 1 N at 2.06 to 2.11 Å (N–H···N 161 to 169°)", "H6": "1 N at 1.02 Å, facing 1 N at 2.48 Å (N–H···N 153°)", "N1": "1 H at 1.03 Å, 1 N at 1.44 Å and 1 C at 1.45 Å (N–N–C 109°)", "N2": "2 H at 1.02 and 1.03 Å (107° apart) and 1 N at 1.44 Å"}, "lowest_mixture_of_other_formulas": [{"formula": "NH3", "space_group": "P2_13", "share_of_atoms": 0.889, "formation_energy_eV_per_atom": -0.365, "structure_is_from": "the Materials Project"}, {"formula": "C", "share_of_atoms": 0.111}], "energy_above_that_mixture_meV_per_atom": 218}, "measured": ["Measured at an unlisted temperature: a = 10.043 Å, b = 3.925 Å, c = 7.670 Å and β = 107.28° (Foulon et al., Acta Crystallographica B, 1994; COD 2101172). The relaxed volume is 8.1% smaller. In the measured cell, the relaxed fractional coordinates put every atom but H within 0.07 Å of its measured place, and every H within 0.21 Å. A measured place of H is often rough, above all where it was found with X-rays, which hardly see H and put it too near the atom that it is bonded to.", "Measured: volume 8.02 Å³/atom (diffraction)."], "structure": {"cell": {"a": 9.815, "b": 3.805, "c": 7.447, "beta": 107.51}, "sites": [["C", "4e", 0.1599, 0.0467, 0.4633], ["H", "4e", 0.0952, 0.6044, 0.8429], ["H", "4e", 0.1133, 0.1888, 0.9564], ["H", "4e", 0.1531, 0.5788, 0.0925], ["H", "4e", 0.3134, 0.1342, 0.3333], ["H", "4e", 0.3746, -0.0363, 0.0561], ["H", "4e", 0.4933, 0.2221, 0.63], ["N", "4e", 0.3071, 0.0478, 0.4612], ["N", "4e", 0.3884, 0.2178, 0.1062]], "relaxed_in": "r²SCAN+rVV10", "before_relaxation": {"source": "a measured one from the Crystallography Open Database", "space_group": "P2_1/c", "cell": {"a": 10.043, "b": 3.925, "c": 7.67, "beta": 107.28}, "sites": [["C", "4e", 0.1648, 0.047, 0.4588], ["H", "4e", 0.111, 0.591, 0.858], ["H", "4e", 0.124, 0.226, 0.948], ["H", "4e", 0.1569, 0.558, 0.0732], ["H", "4e", 0.3121, 0.126, 0.355], ["H", "4e", 0.3719, 0.014, 0.058], ["H", "4e", 0.4738, 0.228, 0.626], ["N", "4e", 0.3098, 0.0498, 0.4628], ["N", "4e", 0.385, 0.219, 0.1038]]}}, "notes_on_the_results": {"notes": ["DFT reaches this structure both by itself and after a learned potential has taken the relaxation's first steps. No distortion of lower symmetry was looked for, except any that an order of spins or orbitals brings, so the crystal may be unstable against one.", "Its volume ends 8% smaller than in the measured structure from which it began. The calculation leaves out thermal and zero-point expansion.", "The strongest bonds, judged by their lengths, form separate CH₆N₂ groups, and the shortest contact between those is H–N at 2.06 Å. Between atoms other than H it is N–N at 3.05 Å.", "The relaxed crystal is itself among the listed phases, and the Materials Project or the COD lists a sample in its space group.", "No moments survive from a start with parallel spins.", "The band gap is indirect, from a point near k = (0, 0.46, 0) to the zone-boundary point k = (0.5, 0, 0). The least direct gap lies at Γ. Here k is in the reciprocal axes of the conventional cell."]}, "run_times": {"relaxation_and_ground_state": ["The learned potential PET-MAD, first guess at the structure, which DFT may not use (36 atoms): 19 s on 4 vCPUs (AMD EPYC).", "r²SCAN+rVV10 single point, 2 runs (36 atoms, 36 k-points, spin-polarised): 5 to 8 s each on 16 vCPUs (AMD EPYC).", "r²SCAN+rVV10 relaxation, 4 runs (36 atoms): from 10 s (24 k-points, 10 steps) to 15 s (36 k-points, 14 steps) on 16 vCPUs (AMD EPYC), summing to 50 s.", "r²SCAN+rVV10 single point with band energies, 3 runs (36 atoms, 36 k-points): from 4 s (bands at 17 k-points) to 7 s (bands at 86 k-points) on 16 vCPUs (AMD EPYC), summing to 16 s.", "Together these used 22 vCPU-minutes."]}}